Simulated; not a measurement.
{"formula": "AlPO4", "space_group": "C2", "property": "Pockels effect", "method": {"name": "r²SCAN perturbation theory for χ⁽²⁾, the Raman tensors, the Born charges and the vibrations at Γ, in a clamped cell at 0 K and at low optical frequency", "program": "The DFT code, with our own scripts for combining those by Veithen, Gonze and Ghosez's formula", "known_error": "In our tests on ten bulk crystals with gaps over 1.5 eV in r²SCAN, a main entry was typically 16% from the measured one and 0.6 to 1.3 times it, but three or four times off against films of AlN and GaN, and other entries were rougher."}, "notes": ["r is in Voigt's notation, with x along a, y along b and z normal to both. Symmetry gives the entries that aren't listed, and all change sign in the inverted crystal.", "Each largest value is over all polarisations of the light and directions of the field. The field's sense, which isn't given, is the one that makes r positive, and its parts' signs follow that.", "A field E changes the refractive index n by −n³rE/2.", "The electrons' and the ions' parts are given for the six largest entries only.", "The remaining notes are on the crystal's structure and ground state.", "A real form can lie above another if it is made at high pressure or temperature. DFT can also misrank two forms, as r²SCAN puts rutile above anatase, and hcp Co above bcc.", "The gap in r²SCAN is typically 20 to 30% too narrow, by our tests."], "caution": "The crystal's structure or ground state is in some doubt; see the notes after the results.", "structure": {"cell": {"a": 16.667, "b": 5.137, "c": 13.603, "beta": 91.35}, "sites": [["Al", "4c", 0.0494, 0, 0.2315], ["Al", "4c", 0.1483, 0.3942, 0.537], ["Al", "4c", 0.1679, 0.512, 0.9148], ["P", "4c", 0.054, 0.5002, 0.731], ["P", "4c", 0.146, 1.0114, 0.0391], ["P", "4c", 0.1649, 0.8946, 0.4129], ["O", "4c", 0.014, 0.3169, 0.2419], ["O", "4c", 0.0262, 0.7815, 0.7413], ["O", "4c", 0.0809, 0.9497, 0.1121], ["O", "4c", 0.0772, 0.4512, 0.6249], ["O", "4c", 0.1401, 0.6189, 0.4414], ["O", "4c", 0.1322, 0.0848, 0.4888], ["O", "4c", 0.1337, 0.2877, 1.0001], ["O", "4c", 0.1272, 0.4536, 0.7986], ["O", "4c", 0.1313, 0.9569, 0.3109], ["O", "4c", 0.1399, 0.8215, 0.9528], ["O", "4c", 0.2283, 0.987, 0.0908], ["O", "4c", 0.2438, 0.4171, 0.5902]], "relaxed_in": "r²SCAN", "starting_structure": "a measured one from the Crystallography Open Database"}, "values": {"largest_r_pm_per_V": 0.16, "largest_n3r_pm_per_V": 0.46, "largest_n3r_over_the_permittivity_along_the_field_pm_per_V": 0.13, "of_the_largest_r": {"light_polarised": "at θ = 79° from z and φ = 180° from x", "field": "along b", "electrons_part_pm_per_V": 0.11, "ions_part_pm_per_V": 0.05, "clamped_permittivity_along_the_field": 3.6, "vibrations_that_give_most": [{"frequency_cm-1": 478, "part_pm_per_V": -0.26, "kinetic_energy": "79% on O and 16% on Al"}, {"frequency_cm-1": 462, "part_pm_per_V": 0.24, "kinetic_energy": "71% on O and 19% on Al"}]}, "of_the_largest_n3r": {"light_polarised": "along a", "field": "along b", "refractive_index": 1.421, "r_pm_per_V": 0.16, "electrons_part_pm_per_V": 0.1, "ions_part_pm_per_V": 0.06, "vibrations_that_give_most": [{"frequency_cm-1": 478, "part_pm_per_V": -0.25, "kinetic_energy": "79% on O and 16% on Al"}, {"frequency_cm-1": 462, "part_pm_per_V": 0.25, "kinetic_energy": "71% on O and 19% on Al"}]}, "r_pm_per_V": {"r12": 0.16, "r32": 0.15, "r22": -0.12, "r61": 0.1, "r43": 0.07, "r41": -0.06, "r63": 0.01, "r52": 0.0}, "electrons_parts_pm_per_V": {"r12": 0.1, "r32": 0.05, "r22": -0.12, "r61": 0.1, "r43": 0.05, "r41": -0.03}, "ions_parts_pm_per_V": {"r12": 0.06, "r32": 0.09, "r22": 0.0, "r61": 0.0, "r43": 0.01, "r41": -0.03}, "refractive_indices_for_light_polarised": {"at θ = 41° from z and φ = 180° from x": 1.417, "at θ = 49° from z and φ = 0° from x": 1.424, "along b": 1.426}}, "measured": ["Measured on AlPO4 (rhombohedral): refractive index 1.5034 (single crystal, at 2000 nm, in the basal plane, 298 K).", "Measured on AlPO4 (α, P3121): refractive index 1.521 (at 632.8 nm, in the basal plane).", "Measured on AlPO4 (P3121): refractive index 1.524 (powder, at 589 nm, in the basal plane, grain immersion in white light)."], "ground_state": {"method": "r²SCAN", "program": "dft", "energy_above_hull_meV_per_atom": 14, "magnetic_order": "none"}, "notes_on_the_results": {"notes": ["The electrons' response keeps r²SCAN's own gap, which is about 6.4 eV on its k-mesh, though a mesh can miss the band edges. The cell is clamped, as above its acoustic resonances, so the part that a piezoelectric strain adds is left out.", "An assumed error of 0.06 eV/Å² in the force constants could change the largest r by about 0.03 pm/V.", "An assumed error of 0.06 eV/Å² in the force constants could change the r in the largest n³r by about 0.04 pm/V.", "The ratio of n³r to the clamped permittivity along the field is largest for about the same light and field as n³r. That permittivity is 3.60.", "The remaining notes are on the crystal's structure and ground state.", "The crystal's relaxation moved far from the starting structure.", "The crystal lies 14 meV per atom above another structure of this formula, a measured one (COD 9010367) in space group P3_121."]}, "run_times": {"this_property": ["r²SCAN DFPT Raman tensors and χ⁽²⁾ with their ground state (36 atoms, 18 k-points, 32-point k-mesh for the density and further k-points of its own for the field's response): 2.9 min on 16 vCPUs (Intel Xeon).", "r²SCAN DFPT Γ-point phonons, permittivity and Born charges with their ground state (36 atoms, 24 k-points, further k-points of its own for the field's response): 4.3 min on 16 vCPUs (Intel Xeon).", "Together these used 1.9 vCPU-hours."]}}